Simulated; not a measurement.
{"formula": "Cs3Ta(O2)4", "space_group": "I-42m", "property": "elastic stiffness", "method": {"name": "r²SCAN, from the stresses under strains of about 1% with the atoms relaxed, at 0 K", "program": "dft", "known_error": "In our tests of r²SCAN on semiconductors and insulators without moments, the bulk modulus was typically 6% from the measured one (167 crystals), and the shear modulus 4%, mostly too high (57)."}, "notes": ["The constants are the independent ones, in Voigt's notation, with x along a and y in the plane of a and b.", "The first three moduli are a polycrystal's, as Hill's means of Reuss's and Voigt's bounds, and they give the sound speeds and the Debye temperature. The hydrostatic bulk modulus is a single crystal's, in the limit of zero pressure. The minimum conductivity is Cahill's estimate of what vibrations alone would carry in the same solid fully disordered, at high temperature, and isn't the crystal's.", "An elastically stable crystal can still have unstable vibrations.", "The values leave out spin–orbit coupling.", "The remaining notes are on the crystal's structure and ground state.", "In a wide-gap oxide of Ti, V, Nb, Ta, Mo or W, the gap in r²SCAN is typically 0 to 15% below the measured edge of absorption, by our tests."], "values": {"bulk_modulus_GPa": 30.6, "shear_modulus_GPa": 12.2, "young_modulus_GPa": 32.4, "poisson_ratio": 0.32, "elastically_stable": true, "elastic_constants_GPa": {"C11": 65.1, "C12": 22.7, "C13": 15.9, "C33": 43.7, "C44": 8.7, "C66": 9.0}, "density_g_per_cm3": 5.13, "hydrostatic_bulk_modulus_GPa": 29.8, "bulk_modulus_bounds_GPa": [29.8, 31.4], "shear_modulus_bounds_GPa": [11.3, 13.2], "universal_anisotropy_index": 0.93, "bulk_over_shear_modulus": 2.5, "young_moduli_along_x_y_z_GPa": [54.5, 54.5, 37.9], "linear_compressibilities_along_x_y_z_per_TPa": [8.35, 8.35, 16.8], "longitudinal_sound_speed_km_per_s": 3.03, "transverse_sound_speed_km_per_s": 1.55, "mean_sound_speed_km_per_s": 1.73, "debye_temperature_K": 193, "minimum_lattice_thermal_conductivity_W_per_m_K": 0.48}, "structure": {"cell": {"a": 7.435, "c": 8.292}, "sites": [["Cs", "2a", 0, 0, 0], ["Cs", "4d", 0, 0.5, 0.25], ["Ta", "2b", 0, 0, 0.5], ["O", "8i", 0.1294, 0.1294, 0.3227], ["O", "8i", 0.1953, 0.1953, 0.4821]], "relaxed_in": "r²SCAN", "starting_structure": "a calculated one from the Materials Project"}, "ground_state": {"method": "r²SCAN", "program": "dft", "energy_above_hull_meV_per_atom": 102, "magnetic_order": "none"}, "run_times": {"this_property": ["r²SCAN relaxation in a fixed cell for the elastic constants, 5 runs (12 atoms, 5×5×5 k-mesh): from 10 s (1 step) to 44 s (6 steps) on 4 vCPUs, summing to 2.6 min."]}}